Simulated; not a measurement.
{"formula": "CaLa3O4Se3", "space_group": "Amm2", "property": "electric field gradients and quadrupole couplings", "method": {"name": "r²SCAN", "program": "dft", "known_error": "In our tests on 74 crystals, 83 quadrupole couplings of various elements lay typically 10% from the measured ones, and within 25% four times in five, though small ones can be far off."}, "notes": ["The gradients are for atoms at rest. Vzz is the tensor's principal value of largest size. A coupling is the size of eQVzz/h, for the isotope's tabulated quadrupole moment Q (Stone, IAEA, INDC(NDS)-0833, 2021). A site's number counts its element's sites in the structure's order."], "caution": "Some of these results are doubtful; see the notes after them.", "structure": {"cell": {"a": 8.11, "b": 4.169, "c": 13.592}, "sites": [["Ca", "2a", 0, 0, 0], ["La", "2b", 0.5, 0, 0.0174], ["La", "4c", 0.2519, 0, 0.3432], ["O", "2a", 0, 0, 0.414], ["O", "2b", 0.5, 0, 0.4361], ["O", "4c", 0.2569, 0, 0.927], ["Se", "2b", 0.5, 0, 0.7017], ["Se", "4c", 0.1721, 0, 0.6599]], "relaxed_in": "r²SCAN", "starting_structure": "a calculated one, made by putting other elements into a structure from the Materials Project or the Crystallography Open Database and relaxing it with the learned potential PET-OMat"}, "values": {"sites": {"Ca": {"Vzz_1e21_V_per_m2": 3.26, "asymmetry": 0.71, "isotope": "43Ca", "quadrupole_coupling_size_MHz": 3.22, "highest_NQR_line_MHz": 0.653}, "La1": {"Vzz_1e21_V_per_m2": -7.9, "asymmetry": 0.18, "Vzz_axis": "along b", "isotope": "139La", "quadrupole_coupling_size_MHz": 39.3, "highest_NQR_line_MHz": 8.4}, "La2": {"Vzz_1e21_V_per_m2": 9.18, "asymmetry": 0.3, "Vzz_axis": "at 56° to its shortest bond (to O)", "isotope": "139La", "quadrupole_coupling_size_MHz": 45.7, "highest_NQR_line_MHz": 9.71}, "O1": {"Vzz_1e21_V_per_m2": -1.13, "asymmetry": 0.25, "isotope": "17O", "quadrupole_coupling_size_MHz": 0.702, "highest_NQR_line_MHz": 0.208}, "O2": {"Vzz_1e21_V_per_m2": -0.63, "asymmetry": 0.99, "isotope": "17O", "quadrupole_coupling_size_MHz": 0.39, "highest_NQR_line_MHz": 0.103}, "O3": {"Vzz_1e21_V_per_m2": 0.69, "asymmetry": 0.02, "isotope": "17O", "quadrupole_coupling_size_MHz": 0.424, "highest_NQR_line_MHz": 0.127}, "Se1": {"Vzz_1e21_V_per_m2": 50.7, "asymmetry": 0.08}, "Se2": {"Vzz_1e21_V_per_m2": 52.3, "asymmetry": 0.17}}}, "ground_state": {"method": "r²SCAN", "program": "dft", "energy_above_hull_meV_per_atom": 43, "magnetic_order": "none"}, "notes_on_the_results": {"notes": ["At Ca, O1, O2, O3, Se1 and Se2, a coarser mesh of k-points may change the gradient by up to a quarter, or by 0.04 × 10²¹ V/m² where it is small.", "Where the asymmetry is near 1, Vzz's sign and axis say little."]}, "run_times": {"this_property": ["r²SCAN single point with electric field gradients (11 atoms, 864 k-points): 28 s on 16 vCPUs (AMD EPYC).", "r²SCAN single point with electric field gradients (11 atoms, 400 k-points): 53 s on 4 vCPUs (AMD EPYC).", "Together these used 11 vCPU-minutes."]}}